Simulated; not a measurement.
{"formula": "LaAsTe", "space_group": "Pnma", "property": "surface energy and band edges", "of": {"face": "(1 0 2)", "terminations": ["As, with As at 0.09 Å beneath it as cut", "Te, with Te at 0.45 Å and As at 0.99 Å beneath it as cut"]}, "method": {"name": "r²SCAN+rVV10 on a slab", "program": "dft"}, "notes": ["The cut breaks 7.6 La–As (3.13 to 3.34 Å) and 7.6 La–Te (3.24 to 3.34 Å) bonds per nm², for the two new faces together.", "The slab's two sides differ, so its energy and stress are their means, and any pair of numbers is in the order of the terminations.", "The slab is bare and stoichiometric. A learned potential (PET-OMat) chose its cut.", "The values leave out spin–orbit coupling."], "caution": "Some of these results are doubtful; see the notes after them.", "values": {"mean_surface_energy_J_per_m2": null, "ionisation_energy_eV": null, "electron_affinity_eV": null}, "structure": {"cell": {"a": 7.902, "b": 4.179, "c": 10.343}, "sites": [["La", "4c", 0.2233, 0.25, 0.1559], ["As", "4c", 0.0879, 0.25, 0.4615], ["Te", "4c", 0.0919, 0.25, 0.8491]], "relaxed_in": "r²SCAN+rVV10", "starting_structure": "a measured one from the Crystallography Open Database", "slab": {"atoms": 60, "thickness_A": 21.6, "surface_cell": {"a": 4.18, "b": 18.89, "gamma": 90.0}}}, "ground_state": {"method": "r²SCAN+rVV10", "program": "dft", "energy_above_hull_meV_per_atom": 0, "magnetic_order": "none"}, "notes_on_the_results": {"notes": ["As cut, the slab seems to have an electric field inside, from a polar cut or from charge that passes between its sides, and it wasn't relaxed. Another termination of this face needn't have one. Such a field tilts a slab's levels, and makes its energy depend on its thickness. So its figures are unreliable, and none is given as a value.", "The remaining notes are on the crystal's structure and ground state.", "In r²SCAN+rVV10, a gap as narrow as this crystal's is often half the real one, or less."], "on_the_method": {"known_error": "None applies, since it gives no value."}}, "run_times": {"this_property": ["The learned potential PET-OMat, first guess at the structure, which DFT may not use (12 atoms): 10 s on 4 vCPUs (AMD EPYC).", "The learned potential PET-OMat, screening and relaxations of candidate slabs, 3 runs (at most 128 atoms): from 32 s (1 face) to 4.2 min (14 faces) on 16 vCPUs, summing to 5.8 min.", "r²SCAN+rVV10 relaxation in a fixed cell, 6 runs (cell with vacuum): from 25 s (24 atoms, 12 k-points, 5 steps) to 4.6 min (72 atoms, 10 k-points, 6 steps) on 16 vCPUs (AMD EPYC), summing to 9.9 min.", "r²SCAN+rVV10 relaxation in a fixed cell (120 atoms, 10 k-points, cell with vacuum, 7 steps): 9.1 min on 32 vCPUs (AMD EPYC).", "r²SCAN+rVV10 single point, 14 runs: from 15 s (24 atoms, 64 k-points) to 7.5 min (120 atoms, 21 k-points, cell with vacuum) on 16 vCPUs (AMD EPYC), summing to 34 min.", "r²SCAN+rVV10 single point, 5 runs: from 23 s (12 atoms, 112 k-points) to 31 s (24 atoms, 12 k-points, cell with vacuum) on 4 vCPUs (AMD EPYC), summing to 2.3 min.", "r²SCAN+rVV10 single point with band energies, 2 runs (36 atoms, cell with vacuum): 57 s (21 k-points, bands at 21 k-points) and 96 s (28 k-points, bands at 26 k-points) on 16 vCPUs (AMD EPYC).", "r²SCAN+rVV10 single point with band energies, 2 runs (12 atoms, bands at 1 k-point): 13 s (72 k-points) and 15 s (48 k-points) on 4 vCPUs (AMD EPYC).", "HSE06 single point with band energies, 2 runs (12 atoms, 48 k-points): 38 s (bands at 1 k-point) and 57 s (bands at 4 k-points) on 16 vCPUs (AMD EPYC).", "HSE06 single point, 2 runs (24 atoms, cell with vacuum): 77 s (8 k-points) and 1.8 min (12 k-points) on 16 vCPUs (AMD EPYC).", "HSE06 single point (72 atoms, 6 k-points, cell with vacuum): 5.3 min on 32 vCPUs (AMD EPYC).", "Together these used 23 vCPU-hours.", "These runs were for 4 cuts of its faces together."]}}